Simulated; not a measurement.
{"step": "CH2CHCH2* + O* → CH2CHCH* + OH*", "face": "Rh(211)", "about": "Part of a network of reactions for the thermal atomic layer deposition of Rh on itself. The slab was cut from the crystal at rev-vdW-DF2's lattice (a = 3.811 Å), and is 8.4 Å thick, with its lowest 50% of atoms held. It has (111) terraces three atoms wide, between (100) steps. In rev-vdW-DF2's tests of this slab with Cl, CO and an adatom, a finer k-mesh than the energies' moved an energy of adsorption by up to 0.02 eV (1.3%), a wider cell (where the site was the same) by 0.006 eV (0.4%), and more held layers by 0.03 eV (1.7%), where the percentages are of those energies' mean size. The clean slab has no moment in rev-vdW-DF2, but r²SCAN+rVV10 has a magnetic state that is 2 meV an atom lower, which isn't used.", "method": "Plane-wave PAW DFT in our DFT code. rev-vdW-DF2 made the structures and vibrations, from starts that learned potentials proposed, and r²SCAN+rVV10, optB88-vdW and RPBE are single points on those structures. optB88-vdW is close kin to rev-vdW-DF2, so their agreement shows little, and RPBE has no dispersion, so it binds large fragments too weakly. A star marks what is adsorbed. Each fragment is alone in its cell on a clean face, where a film that grows is crowded and rough. Energies are electronic, with no zero-point energy unless they say so. The slab is Rh72, with its lowest 36 atoms held, in a cell of 1.07 nm² by 25 Å, with a dipole correction. Its k-mesh is 2×2 shifted for structures and 3×3 for energies, which are extrapolated from a Gaussian smearing of 0.2 eV. Each energy had a search for lower electronic states. rev-vdW-DF2's also tested for a magnet, and the other methods have spin only where it found one. Wavenumbers are with the slab held still, so by the reduced mass the stretch of a bond to one of its atoms is too low, by up to about half where that atom is much the lighter. Reactants and products are each at their lowest found, and apart, from runs that aren't among those timed here. Atoms count as bonded within 1.22 times the sum of their covalent radii plus 0.1 Å, and hollows of different stacking aren't told apart.", "search": "The learned potential PET-MAD began 18 scans and 40 guesses with the bonds half made, and refined the lowest, which it also tried at 24 other places. Another learned potential climbed from 32 copies of the lowest tops. DFT tried 2 of the lowest paths, and a lower one may exist. Moves between sites and conformers are taken to be faster than the step. One calculator jumped between all these structures, which is the likely cause of any warning on its trajectory's energy.", "known_errors": ["Against 15 barriers of small molecules on Ru, Rh, Ir and NiAl, derived from measurements (three are those of functionals that match molecular beams, one of them RPBE), the mean absolute error was 0.41 eV (46% of the mean size) in rev-vdW-DF2, 0.50 (55%) in r²SCAN+rVV10, 0.35 (39%) in optB88-vdW and 0.16 (18%) in RPBE. On average rev-vdW-DF2 put the 7 from the gas 0.56 eV (77%) too low, the 5 splittings on the surface 0.29 eV (31%) too low and the 3 recombinations 0.28 eV (22%) too high. In rev-vdW-DF2, 29 differences between them of over 0.2 eV (0.87 on average) were 58% off, and 86% had the right sign. So rev-vdW-DF2 missed our pass mark (0.2 eV and 25%, with differences under 50% off and 85% right in sign). RPBE met it. Trends between faces are barely tested. No measured case had a halogen, a precursor or a large ligand, or was on Mo or a silicide.", "A random 162 steps were searched again on PET-MAD alone, about three times as hard and from another seed. In rev-vdW-DF2 its top was over 0.1 eV lower (about 14% of a typical barrier) in 24, and that much higher in 11. Only 10 of the lower ones were converged saddles that lead to the products, and those were at most 0.5 eV lower.", "As a test of the program alone, VASP made r²SCAN+rVV10 single points on the same structures for 1099 steps of smaller fragments without spin. Its barriers differed from our DFT code's by a mean 0.004 eV (0.6% of their mean size), and by at most 0.03."], "outcome": "The top is a saddle that was converged on DFT's forces, with a negative curvature along its mode. DFT relaxations from its two sides gave the structures before and after it. Those could stop at 0.05 eV/Å, so either may be a shelf and no true minimum.", "top_above_the_reactants_eV": {"rev-vdW-DF2": 1.61, "r²SCAN+rVV10": 1.59, "optB88-vdW": 1.72, "RPBE": 2.06, "range": "0.47 eV, 27% of their mean size (0.13 eV without RPBE)"}, "reaction_energy_eV": {"rev-vdW-DF2": 0.15, "r²SCAN+rVV10": 0.03, "optB88-vdW": 0.23, "RPBE": 0.43, "range": "0.40 eV, 190% of their mean size (0.20 eV without RPBE)", "signs": "too near zero to tell"}, "rates": {"about": "By transition-state theory, at kT/h over the highest in free energy of the top and the two sides, with no tunnelling, diffusion or count of equivalent paths. Where two fragments meet, a constant is per site, and is to be multiplied by both coverages. The adsorbate's atoms vibrate harmonically on a rigid slab, with imaginary modes and those under 50 cm⁻¹ raised to that, which understates the entropy of what is loosely bound.", "°C": [200, 300, 400], "forward": {"rev-vdW-DF2_zero_point_change_to_the_top_eV": -0.19, "rev-vdW-DF2_prefactor_over_the_top_at_300_°C_per_s": "9.8e+11", "log10_rate_constant_per_s": {"rev-vdW-DF2": [-3.1, -0.5, 1.4], "r²SCAN+rVV10": [-2.9, -0.3, 1.6], "optB88-vdW": [-4.3, -1.4, 0.6], "RPBE": [-8.0, -4.4, -2.0], "range": [5.1, 4.1, 3.6], "range_without_RPBE": [1.4, 1.1, 1.0]}}, "backward": {"rev-vdW-DF2_zero_point_change_to_the_top_eV": -0.16, "rev-vdW-DF2_prefactor_over_the_top_at_300_°C_per_s": "3.5e+12", "log10_rate_constant_per_s": {"rev-vdW-DF2": [-1.3, 1.1, 2.9], "r²SCAN+rVV10": [-2.4, 0.3, 2.1], "optB88-vdW": [-1.7, 0.8, 2.6], "RPBE": [-3.1, -0.4, 1.6], "range": [1.8, 1.5, 1.3], "range_without_RPBE": [1.1, 0.8, 0.8]}}}, "in_rev-vdW-DF2": {"apart": {"CH2CHCH2*": "C to 1 Rh (×2); C to 2 Rh", "O*": "O to 2 Rh", "CH2CHCH*": "C to 2 Rh; C to 1 Rh (×2)", "OH*": "O to 2 Rh"}, "along_the_path": {"before": {"eV_against_the_top_on_the_structures_mesh": -1.33, "parting_C1–H3_Å": 1.1, "forming_H3–O9_Å": 2.9, "bonded": "C to 1 Rh (×2); C to 2 Rh; O to 3 Rh"}, "top": {"eV_against_the_top_on_the_structures_mesh": 0.0, "parting_C1–H3_Å": 1.35, "forming_H3–O9_Å": 1.27, "bonded": "C to 2 Rh; C to 1 Rh (×2); O to 3 Rh"}, "after": {"eV_against_the_top_on_the_structures_mesh": -0.67, "parting_C1–H3_Å": 2.99, "forming_H3–O9_Å": 0.97, "bonded": "C to 2 Rh; C to 1 Rh (×2); O to 3 Rh"}}, "at_the_top": {"bonds_to_the_slab_Å": {"C1–Rh(s)": [2.17, 2.21], "C4–Rh(s)": [2.22], "C6–Rh(s)": [2.1], "O9–Rh(s)": [2.06, 2.07, 2.32]}, "own_bonds_Å": {"C1–H2": 1.1, "C1–H3": 1.35, "C1–C4": 1.45, "C4–H5": 1.1, "C4–C6": 1.45, "C6–H7": 1.1, "C6–H8": 1.1}, "bader_charge_e": -0.85, "bader_charges_e": {"C1": -0.35, "H2": 0.04, "H3": 0.39, "C4": -0.08, "H5": 0.05, "C6": -0.12, "H7": 0.05, "H8": 0.04, "O9": -0.86}, "work_function_eV": {"clean": 5.15, "with_it": 4.82}, "d_band_centre_of_the_bonded_atoms_when_clean_eV": -1.73, "largest_move_of_a_slab_atom_Å": 0.15, "wavenumbers_cm-1": "1428i 101 152 207 272 331 371 437 484 486 526 649 709 818 911 927 989 1057 1141 1170 1242 1336 1396 2915 2927 2984 3021", "structure_Å": "C1 0.00 0.00 0.96; H2 -0.80 0.64 1.37; H3 0.99 0.91 0.97; C4 0.28 -1.21 1.71; H5 -0.36 -1.41 2.58; C6 1.50 -1.99 1.62; H7 2.40 -1.45 1.31; H8 1.67 -2.68 2.46; O9 1.78 1.91 0.87; Rh(s) 0.33 0.18 -1.22; Rh(s) -1.13 -1.62 0.05; Rh(s) 1.00 -3.26 0.02; Rh(s) 0.69 2.76 -0.68; Rh(s) 2.80 1.03 -0.69; Rh(s) 3.13 3.58 0.01"}}, "run_times": ["a search for a fragment's poses with the learned potential PET-MAD (80 atoms): 539 s on 16 vCPUs (Intel Xeon).", "a search for a step's saddles with the learned potential PET-MAD (81 atoms): 1,601 s on 16 vCPUs (AMD EPYC).", "rev-vdW-DF2 search for a saddle and its ends in our DFT code, with the learned potential PET-MAD choosing the steps (81 atoms): 636 s on 16 vCPUs (AMD EPYC).", "rev-vdW-DF2 relaxation of a slab in our DFT code (72 atoms): 34 s on 16 vCPUs (AMD EPYC).", "rev-vdW-DF2 single point on a slab in our DFT code, with a search for lower electronic states, 3 runs (72 to 81 atoms): 25 to 485 s each on 16 vCPUs (AMD EPYC).", "r²SCAN+rVV10 single point on a slab in our DFT code, with a search for lower electronic states, 2 runs (72 to 81 atoms): 122 to 306 s each on 16 vCPUs (AMD EPYC, Intel Xeon).", "optB88-vdW single point on a slab in our DFT code, with a search for lower electronic states, 2 runs (72 to 81 atoms): 38 to 103 s each on 16 vCPUs (AMD EPYC).", "RPBE single point on a slab in our DFT code, with a search for lower electronic states, 2 runs (72 to 81 atoms): 29 to 43 s each on 16 vCPUs (AMD EPYC).", "searches for saddles and their ends with a learned potential, and not DFT (81 atoms): 34 s on one shared H100.", "rev-vdW-DF2 force constants of an adsorbate by finite differences in our DFT code, 2 runs (81 atoms): 549 to 552 s each on 16 vCPUs (AMD EPYC, Intel Xeon)."]}